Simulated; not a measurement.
{"formula": "ZrRu3C", "space_group": "Pm-3m", "property": "vacancy", "of": {"defect": "C vacancy", "charge": 0}, "method": {"name": "r²SCAN supercell, relaxed in a fixed cell", "program": "dft", "known_error": "In 25 pure metals the vacancy's energy was 0.3 eV from the measured one on average and up to 1.1 eV off; no alloy or metallic compound was checked, and of magnetic compounds only two oxides, whose O vacancies were 0.3 and 0.9 eV too high."}, "notes": ["It is in a supercell of 60 atoms that repeats every 10.0 Å."], "caution": "Some of these results are doubtful; see the notes after them.", "values": {"formation_energy_with_its_atom_put_in_its_element_eV": -0.23, "the_same_with_no_atom_moved_eV": 0.4, "element_as": "graphite (space group P6_3/mmc)", "change_of_net_moment_muB": 0.0}, "structure": {"cell": {"a": 4.072}, "sites": [["Zr", "1a", 0, 0, 0], ["Ru", "3c", 0, 0.5, 0.5], ["C", "1b", 0.5, 0.5, 0.5]], "relaxed_in": "r²SCAN", "starting_structure": "a calculated one from the Materials Project"}, "ground_state": {"method": "r²SCAN", "program": "dft", "energy_above_hull_meV_per_atom": 30, "magnetic_order": "none"}, "notes_on_the_results": {"notes": ["Since its energy is below zero, the perfect crystal would give up some C to the element.", "Relaxing moves the nearest atoms: 6 Ru by 0.04 Å inwards.", "The defect shifts the Fermi level of so small a cell, so the energy can lie 0.5 eV above a lone defect's.", "A learned potential (PET-OMat) gave DFT its first guess, and found no other low minimum by pushing the atoms around this vacancy."]}, "run_times": {"this_property": ["The learned potential PET-OMat, relaxations of a supercell with a vacancy (59 atoms, 1 defect position): 70 s on 16 vCPUs (AMD EPYC).", "r²SCAN relaxation in a fixed cell, 2 runs (3×3×3 k-mesh): 28 s (59 atoms, 4 steps) and 52 s (60 atoms, 5 steps) on 16 vCPUs (AMD EPYC).", "r²SCAN single point, 4 runs (59 atoms): from 29 s (3×3×3 k-mesh) to 1.9 min (192 k-points) on 16 vCPUs (AMD EPYC), summing to 4.3 min.", "r²SCAN single point, 2 runs (5 atoms): 8 s (324 k-points) and 27 s (2,304 k-points) on 4 vCPUs (AMD EPYC).", "Together these used 1.9 vCPU-hours.", "Its runs, timed or not, include those on the perfect crystal, but not any shared ones behind its element's energy."]}}